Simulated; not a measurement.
{"formula": "Fe4Rh3Pt2", "space_group": "C2/m", "property": "orbital make-up of the electronic states", "method": {"name": "r²SCAN, with Löwdin's projections of the states", "program": "our DFT code", "known_error": "In our tests on 61 crystals, our DFT code and VASP agreed within 0.05 eV on a centre and 1 point on a share nine times in ten, but another choice of orbitals often changes a share by 10 to 60% of itself, and typically moves a centre by 0.1 eV, or by 0.3 for an early metal's d and 0.7 for a metal's p."}, "notes": ["Our DFT code projects the states on free atoms' orbitals, made orthogonal by Löwdin's method, and our own script averages over energy, so counts and shares are approximate.", "A shell's centre is the mean energy of the middle 80% of its filled states, over all its element's atoms, and its marks are the means around their 10% and 90% points. Its count includes its share of the bonds, so a formally empty shell has one too.", "Energies are from the Fermi level, and states are counted down to −12 eV. A shell may have gaps between its marks, so its centre is a mean and needn't be a level. Weight in a distant band can pull a mark far out, and the centre too.", "Densities of states are of both spins, and are converged to about 5%, except beside narrow peaks and in dips. Those at the Fermi level are averaged over about 0.1 eV, so beside a steep edge they take in its tail.", "The rest of the states lies in shells that aren't named, such as most elements' outer s, or in no orbital, as between the atoms. Most metals' empty p shells aren't projected on, so their neighbours' counts and shares take in part of that weight.", "These states are calculated without spin–orbit coupling, which would split Pt 5d.", "The remaining notes are on the crystal's structure and ground state.", "r²SCAN puts the magnetic metals Cr, Fe and Co too low in energy beside many of their compounds, so one that has been made can seem unstable, most of all where that element is among its competing phases.", "The magnetic orders were compared without spin–orbit coupling, which is strong on Rh, and can change which is lowest.", "r²SCAN can give a metal moments that are too large, or that the real one lacks, and can choose the wrong order."], "structure": {"cell": {"a": 8.054, "b": 3.969, "c": 7.903, "beta": 101}, "sites": [["Fe", "4i", 0.0076, 0, 0.3416], ["Fe", "4i", 0.3374, 0, 0.1116], ["Rh", "2a", 0, 0, 0], ["Rh", "4i", 0.3348, 0, 0.4301], ["Pt", "4i", 0.3315, 0, 0.7811]], "relaxed_in": "r²SCAN", "starting_structure": "a calculated one from the Alexandria database"}, "values": {"filled_shells": {"Fe 3d": {"electrons_per_atom": 6.4, "centre_eV": -3.59, "lower_mark_eV": -5.6, "upper_mark_eV": -1.1}, "Rh 4d": {"electrons_per_atom": 8.4, "centre_eV": -2.68, "lower_mark_eV": -5.3, "upper_mark_eV": -0.7}, "Pt 5d": {"electrons_per_atom": 9.0, "centre_eV": -3.8, "lower_mark_eV": -5.7, "upper_mark_eV": -1.3}}, "states_at_the_fermi_level_per_eV_per_atom": 0.57, "mean_states_per_eV_per_atom_in_ranges_from_the_fermi_level": {"−1.5 to 0 eV": 1.05, "−0.3 to 0 eV": 0.6, "0 to 0.3 eV": 0.66, "0 to 1.5 eV": 0.87}, "shares_at_the_fermi_level_percent": {"Fe 3d": 47, "Rh 4d": 28, "Pt 5d": 11, "the rest": 14}, "states_at_the_fermi_level_per_eV_per_atom_of_its_element": {"Fe 3d": 0.6, "Rh 4d": 0.49, "Pt 5d": 0.27}}, "ground_state": {"method": "r²SCAN", "program": "our DFT code", "energy_above_hull_meV_per_atom": 64, "magnetic_order": "ferromagnetic"}, "notes_on_the_results": {"notes": ["Within 1.5 eV of the Fermi level the density of states, per eV and atom and averaged over about 0.1 eV, is highest (1.30) at −1.10 eV. Within 1.5 eV of the Fermi level it is lowest (0.57) at −0.05 eV."]}, "run_times": {"this_property": ["Our DFT code, r²SCAN single point with density of states (9 atoms, 500 k-points, 3,249-point k-mesh for the density of states, spin-polarised): 1.9 min on 16 vCPUs (AMD EPYC)."]}}